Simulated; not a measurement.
{"formula": "C18H24O2", "space_group": "P-1", "property": "spin–orbit splittings at the band edges", "method": {"name": "r²SCAN with spin–orbit coupling", "program": "dft", "known_error": "In our tests on 11 semiconductors with no atom heavier than tellurium, r²SCAN's split-off energies were typically 5% under the measured ones (in Carrier and Wei, arXiv:cond-mat/0403409), while its gaps are usually too narrow, and its spin splittings have had only one test against measurement (Sakano et al., arXiv:1205.3005)."}, "notes": ["The bands, and so the gap, were made self-consistent with spin–orbit coupling, with no atom moved.", "The crystal has an inversion, which with time reversal keeps every level twofold, so no band's spins are split.", "Coordinates of k are in the reciprocal axes of the conventional cell.", "The remaining notes are on the crystal's structure and ground state.", "In a crystal of molecules, the gap in r²SCAN+rVV10 was typically 35 to 45% narrower than by G₀W₀ in our tests."], "structure": {"cell": {"a": 6.794, "b": 7.845, "c": 8.055, "alpha": 70.3, "beta": 66.03, "gamma": 66.89}, "sites": [["C", "2i", 0.0447, 0.2967, 0.2579], ["C", "2i", 0.0544, 0.9897, 0.5634], ["C", "2i", 0.0573, 0.8345, 0.7168], ["C", "2i", 0.1531, 0.2805, 0.3811], ["C", "2i", 0.1591, 0.1291, 0.5312], ["C", "2i", 0.3294, 0.7254, 0.0756], ["C", "2i", 0.3616, 0.2396, 0.6324], ["C", "2i", 0.4384, 0.6689, 0.2259], ["C", "2i", 0.4549, 0.1853, 0.79], ["H", "2i", 0.0436, 0.4159, 0.1399], ["H", "2i", 0.1391, 0.8219, 0.8126], ["H", "2i", 0.194, 0.8593, 0.0857], ["H", "2i", 0.2317, 0.3865, 0.3566], ["H", "2i", 0.234, 0.3789, 0.6312], ["H", "2i", 0.2574, 0.6179, 0.0869], ["H", "2i", 0.3115, 0.6519, 0.3634], ["H", "2i", 0.3194, 0.1731, 0.9226], ["H", "2i", 0.4523, 0.7441, 0.9368], ["H", "2i", 0.4194, 0.9545, 0.2115], ["H", "2i", 0.4328, 0.4697, 0.7812], ["H", "2i", 0.4958, 0.2455, 0.498], ["O", "2i", 0.26, 0.1002, 0.6562]], "relaxed_in": "r²SCAN+rVV10", "starting_structure": "a measured one from the Crystallography Open Database"}, "values": {"r²SCAN_gap_without_the_coupling_eV": 2.96, "r²SCAN_gap_with_the_coupling_eV": 2.96, "valence_top_at": "zone-boundary point k = (0.5, 0, 0)", "conduction_bottom_at": "zone-boundary point k = (0.5, 0.5, 0)", "valence_spin_splitting_meV": 0, "valence_spin_splitting_coefficient_α_eV_Å": 0, "conduction_spin_splitting_meV": 0, "conduction_spin_splitting_coefficient_α_eV_Å": 0}, "ground_state": {"method": "r²SCAN+rVV10", "program": "dft", "energy_above_hull_meV_per_atom": 119, "magnetic_order": "none"}, "notes_on_the_results": {"notes": ["Without the coupling, neither edge is a threefold level that lies clear of the other bands, so no split-off energy is given.", "The remaining notes are on the crystal's structure and ground state.", "Its volume ends 7% smaller than in the measured structure from which it began. The calculation leaves out thermal and zero-point expansion."]}, "run_times": {"this_property": ["r²SCAN single point, 2 runs (44 atoms): 5 s (36 k-points) and 11 s (120 k-points) on 16 vCPUs (AMD EPYC).", "r²SCAN single point with band energies, 2 runs (44 atoms, 36 k-points): 9 s (bands at 29 k-points) and 11 s (bands at 126 k-points) on 16 vCPUs (AMD EPYC).", "r²SCAN+SOC single point with band energies (44 atoms, 36 k-points, with a search for the band edges over many further k-points): 14 s on 16 vCPUs (AMD EPYC).", "Together these used 13 vCPU-minutes."]}}